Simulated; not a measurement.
{"material": "amorphous SiO₂/largely crystalline HfO₂ with an oxide layer of 75% Nb and 25% Te", "family": "dipole layers between amorphous silica and largely crystalline hafnia", "design": {"dopant": "Te", "codopant": "Nb", "share": 75}, "added_cations_1e14_per_cm2": {"Nb": 5.44, "Te": 1.81}, "method": "Learned potentials made this structure. NEP89 quenched the two films, and PET-MAD relaxed them, and then, with every mass set to 25 u, melted the middle of the stack at 5000 K, held it at 3200 K for 4.5 ps, cooled it to 1400 K in 9 ps and then to 100 K, and relaxed it. r²SCAN at 500 eV (PAW, Γ point, dipole correction) then relaxed it for up to 12 steps, towards 0.12 eV/Å. Atoms tagged 0 stayed where the potentials put them, and those tagged 2 moved as one body. The undoped stacks' and crystalline oxides' values were calculated beforehand in the DFT code, with the same PAW files. A threshold shift is the vacuum step of a blank, which is the same stack with a layer of HfO₂, less this stack's.", "check_against_measurements": "This method missed its check: for six elements, differences between mean shifts were 0.32 V off, where 0.25 was allowed and predicting no change gives 0.44. That supports a large change's direction, and not its size. The other quantities are unchecked. No measured shift was compared for Nb. No measured shift was compared for Te.", "limits": "There is no silicon channel, gate metal or fixed charge, and the layer was put at the interface by hand. The potentials have no explicit long-range electrostatics. PET-MAD's energies favour large dipoles more than r²SCAN's do, so it probably exaggerates differences between layers. The slab's free faces can set its gap. The melt's height is fixed by an assumed volume for each oxide, which the added thickness mostly repeats.", "note": "This is one small glass. Its step scatters from glass to glass by 0.6 to 1.2 V, depending on the layer, so only the mean of many is a prediction. A state's shares are as the DFT code divides it among the atoms, and another division would give other shares.", "zero_of_the_shifts": "The blank only adds HfO₂ to HfO₂, which should shift nothing, yet its vacuum step lies 0.26 ± 0.05 V from that of the stack with no layer, for an unknown cause. So the zero of these shifts is unsure by about that much, and those from the blank were mostly more negative than the measured ones.", "threshold_shift_of_all_cells_V": {"mean": -0.487, "standard_error": 0.064, "cells": 126, "mean_from_the_stack_with_no_layer": -0.21}, "r2SCAN": {"vacuum_step_hafnia_less_silica_eV": -1.108, "slab_gap_eV": 3.138, "highest_filled_state_shares": {"Si": 0.01, "O": 0.83, "Hf": 0.04, "Nb": 0.0, "Te": 0.12}, "lowest_empty_state_shares": {"Si": 0.0, "O": 0.34, "Hf": 0.04, "Nb": 0.59, "Te": 0.01}, "threshold_shift_V": -0.133, "largest_force_left_eV_per_angstrom": 0.102, "dopants": {"Nb": {"effective_coordination_number": 4.73, "oxygen_bond_angstrom": 1.922, "share_of_its_oxygens_on_Si": 0.29, "share_of_its_oxygens_on_Hf": 0.46}, "Te": {"effective_coordination_number": 3.15, "oxygen_bond_angstrom": 1.932, "share_of_its_oxygens_on_Si": 0.14, "share_of_its_oxygens_on_Hf": 0.71}}, "Si_O_Si_bridges": 43, "oxygens_on_one_Si": 10, "O_O_bonds": 0}, "structure_from_the_learned_potentials": {"cell_angstrom": [10.5, 10.5, 30.0], "elements": "Si Si O O O O Si Si O Si Si Si O O Si O O O O O Si Si Si O Si Si O O Si Si O Si O O O O O Si Si O O O O O O O O O O O Si O Si O O O Si O O O Si O O O O O O O O Si Si O O O O O Hf Hf Hf O O O Hf O O O O O Hf O Hf O Hf O O O O Hf O O Hf O Hf Hf Hf O O Hf Hf O Hf O O O O O Hf O O O O O Hf Hf Hf O Hf O Hf O O O O O O Hf O O O O O Hf O Hf O O O O Nb O Nb Te O Nb O O Te O Nb Nb O O O O O O O O Nb O O", "tags": "111011101000100000101010100111110001000011100110010010100101111001100101112111111212122221212121122212221112112222121112212121122211112222221121111111111111111111111111111", "positions_angstrom": [[3.378, 0.146, 12.5], [8.065, 1.149, 9.316], [1.986, 5.739, 9.683], [2.651, 1.291, 7.314], [4.294, 9.361, 12.854], [0.286, 7.899, 12.69], [4.21, 7.884, 12.168], [8.625, 1.405, 6.205], [6.81, 5.09, 11.265], [2.862, 2.906, 7.245], [1.826, 6.92, 8.598], [10.411, 3.842, 6.155], [2.886, 7.048, 12.618], [6.499, 3.457, 7.478], [7.624, 4.631, 7.522], [4.256, 3.054, 6.323], [7.015, 5.874, 6.698], [8.949, 10.359, 5.782], [5.642, 7.144, 12.291], [7.37, 8.236, 5.656], [9.202, 8.049, 12.984], [3.783, 0.12, 7.352], [2.482, 4.247, 10.043], [3.461, 9.398, 6.321], [6.99, 6.731, 11.46], [7.291, 8.768, 8.863], [8.755, 1.414, 7.848], [9.157, 0.675, 10.422], [9.023, 0.361, 12.008], [0.178, 4.064, 11.96], [8.302, 6.815, 12.429], [1.391, 6.822, 13.207], [2.096, 7.242, 5.451], [6.136, 8.044, 7.973], [7.091, 1.838, 5.719], [3.089, 6.058, 16.779], [9.135, 4.276, 7.068], [0.604, 6.722, 5.939], [6.324, 7.329, 6.509], [3.176, 3.6, 8.703], [4.301, 1.519, 12.39], [8.583, 9.326, 12.225], [7.456, 2.538, 10.004], [7.843, 4.937, 9.086], [9.776, 2.42, 5.573], [7.279, 7.78, 10.205], [1.658, 8.355, 9.382], [1.421, 3.504, 6.738], [3.222, 7.095, 7.774], [10.41, 0.521, 12.783], [3.409, 7.758, 6.296], [8.639, 8.682, 7.904], [7.832, 4.095, 10.44], [4.869, 7.239, 5.787], [3.993, 8.12, 10.576], [10.0, 7.893, 5.674], [8.78, 8.806, 6.255], [2.594, 10.293, 11.104], [7.026, 10.352, 9.111], [9.256, 4.179, 11.198], [2.626, 7.432, 15.907], [3.633, 4.216, 11.21], [3.196, 0.322, 19.648], [5.224, 0.85, 7.127], [3.758, 9.966, 8.813], [3.999, 7.545, 15.078], [10.417, 3.107, 13.236], [0.204, 5.249, 5.318], [0.657, 6.54, 7.556], [2.951, 9.191, 9.955], [5.748, 2.313, 6.606], [1.223, 3.518, 10.799], [9.102, 5.644, 19.916], [10.158, 3.527, 16.21], [7.901, 2.47, 24.676], [9.308, 10.074, 17.317], [9.854, 1.626, 17.093], [7.667, 2.383, 19.422], [4.87, 5.741, 15.565], [7.73, 1.999, 17.287], [6.794, 4.252, 19.216], [2.651, 5.975, 24.67], [10.18, 7.52, 20.521], [10.342, 2.473, 24.619], [1.091, 2.404, 20.982], [7.903, 5.969, 24.671], [2.644, 9.474, 24.674], [10.296, 7.726, 22.663], [9.047, 7.722, 24.249], [6.286, 5.982, 21.07], [6.46, 9.47, 23.149], [5.845, 9.46, 20.88], [9.048, 0.719, 24.251], [0.884, 5.922, 21.018], [7.574, 4.217, 22.86], [6.599, 9.459, 17.307], [5.877, 1.384, 18.867], [3.794, 0.721, 24.249], [5.046, 0.72, 22.664], [7.576, 0.718, 22.863], [2.564, 2.298, 19.062], [5.047, 7.719, 22.662], [3.794, 7.723, 24.246], [3.797, 4.222, 24.251], [10.252, 0.927, 20.53], [2.304, 0.439, 13.663], [3.814, 2.586, 20.629], [1.211, 5.975, 23.143], [5.046, 7.598, 20.485], [3.876, 4.297, 18.812], [6.461, 5.969, 23.148], [7.575, 7.721, 22.861], [5.046, 4.22, 22.666], [10.298, 0.721, 22.663], [8.294, 7.996, 19.799], [10.343, 5.974, 24.616], [5.128, 4.251, 20.526], [3.41, 8.184, 19.507], [7.119, 9.996, 14.79], [2.324, 7.725, 22.855], [2.326, 0.724, 22.858], [0.876, 0.815, 18.689], [6.46, 2.467, 23.149], [5.501, 2.359, 17.009], [1.208, 9.475, 23.144], [8.959, 2.575, 21.079], [4.923, 0.806, 20.532], [10.339, 9.475, 24.619], [1.211, 2.473, 23.146], [2.649, 2.474, 24.675], [5.469, 4.268, 16.683], [0.583, 9.513, 20.881], [8.297, 7.62, 17.371], [3.748, 5.878, 20.696], [5.085, 9.47, 24.617], [9.048, 4.218, 24.247], [5.091, 2.47, 24.623], [5.093, 5.974, 24.622], [7.896, 9.47, 24.682], [2.325, 4.223, 22.86], [1.38, 4.121, 19.076], [10.313, 4.059, 20.492], [10.297, 4.219, 22.661], [1.97, 9.323, 18.717], [3.595, 2.02, 17.439], [2.379, 3.023, 13.73], [1.045, 1.349, 15.901], [0.823, 5.41, 12.62], [7.612, 6.091, 18.72], [8.112, 5.104, 17.172], [0.837, 1.588, 14.105], [8.913, 4.661, 15.461], [6.542, 6.87, 15.347], [7.484, 8.381, 15.738], [6.285, 2.457, 21.071], [2.245, 8.689, 16.844], [2.603, 5.714, 19.031], [8.41, 0.346, 19.75], [8.029, 9.418, 18.448], [3.896, 3.336, 12.86], [1.456, 6.941, 14.834], [9.677, 2.732, 18.849], [0.637, 7.841, 18.888], [9.239, 1.264, 15.082], [4.744, 4.574, 13.939], [7.803, 1.28, 12.658], [5.698, 1.732, 15.143], [7.676, 3.455, 14.74], [7.462, 1.388, 14.514], [8.989, 8.089, 14.603], [5.947, 6.941, 18.723]]}, "structure_after_r2SCAN": {"cell_angstrom": [10.5, 10.5, 30.0], "elements": "Si Si O O O O Si Si O Si Si Si O O Si O O O O O Si Si Si O Si Si O O Si Si O Si O O O O O Si Si O O O O O O O O O O O Si O Si O O O Si O O O Si O O O O O O O O Si Si O O O O O Hf Hf Hf O O O Hf O O O O O Hf O Hf O Hf O O O O Hf O O Hf O Hf Hf Hf O O Hf Hf O Hf O O O O O Hf O O O O O Hf Hf Hf O Hf O Hf O O O O O O Hf O O O O O Hf O Hf O O O O Nb O Nb Te O Nb O O Te O Nb Nb O O O O O O O O Nb O O", "tags": "111011101000100000101010100111110001000011100110010010100101111001100101112111111212122221212121122212221112112222121112212121122211112222221121111111111111111111111111111", "positions_angstrom": [[3.479, 0.062, 12.469], [8.083, 1.129, 9.314], [1.978, 5.726, 9.673], [2.651, 1.291, 7.314], [4.404, 9.282, 12.81], [0.506, 7.838, 12.581], [4.336, 7.816, 12.11], [8.625, 1.405, 6.205], [6.901, 5.051, 11.28], [2.862, 2.906, 7.245], [1.826, 6.92, 8.598], [10.411, 3.842, 6.155], [3.04, 6.92, 12.514], [6.499, 3.457, 7.478], [7.624, 4.631, 7.522], [4.256, 3.054, 6.323], [7.015, 5.874, 6.698], [8.949, 10.359, 5.782], [5.777, 7.109, 12.256], [7.37, 8.236, 5.656], [9.422, 7.968, 12.872], [3.783, 0.12, 7.352], [2.506, 4.247, 10.037], [3.461, 9.398, 6.321], [7.11, 6.696, 11.419], [7.291, 8.768, 8.863], [8.755, 1.414, 7.848], [9.227, 0.642, 10.346], [9.234, 0.333, 11.936], [0.25, 3.991, 11.93], [8.48, 6.776, 12.3], [1.555, 6.718, 13.112], [2.096, 7.242, 5.451], [6.136, 8.044, 7.973], [7.091, 1.838, 5.719], [3.366, 5.797, 16.584], [9.135, 4.276, 7.068], [0.604, 6.722, 5.939], [6.324, 7.329, 6.509], [3.176, 3.6, 8.703], [4.399, 1.425, 12.264], [8.844, 9.288, 12.176], [7.48, 2.514, 10.004], [7.843, 4.937, 9.086], [9.776, 2.42, 5.573], [7.337, 7.772, 10.18], [1.678, 8.34, 9.393], [1.421, 3.504, 6.738], [3.222, 7.095, 7.774], [10.676, 0.598, 12.562], [3.409, 7.758, 6.296], [8.639, 8.682, 7.904], [7.894, 4.062, 10.426], [4.869, 7.239, 5.787], [4.085, 8.081, 10.52], [10.0, 7.893, 5.674], [8.78, 8.806, 6.255], [2.639, 10.202, 11.118], [7.026, 10.352, 9.111], [9.334, 4.1, 11.152], [2.884, 7.194, 15.769], [3.694, 4.219, 11.157], [3.52, 0.017, 19.469], [5.224, 0.85, 7.127], [3.758, 9.966, 8.813], [4.23, 7.34, 14.901], [10.518, 3.091, 13.249], [0.204, 5.249, 5.318], [0.657, 6.54, 7.556], [3.0, 9.14, 9.949], [5.748, 2.313, 6.606], [1.287, 3.443, 10.768], [9.401, 5.31, 19.747], [10.475, 3.264, 16.086], [8.224, 2.14, 24.496], [9.528, 9.761, 17.194], [10.16, 1.29, 16.947], [7.97, 2.075, 19.234], [5.149, 5.558, 15.385], [8.005, 1.709, 17.06], [7.059, 3.912, 19.014], [2.974, 5.645, 24.49], [10.475, 7.173, 20.354], [10.665, 2.143, 24.439], [1.393, 2.075, 20.804], [8.226, 5.639, 24.491], [2.967, 9.144, 24.494], [10.619, 7.396, 22.482], [9.37, 7.392, 24.069], [6.61, 5.651, 20.874], [6.783, 9.14, 22.969], [6.18, 9.14, 20.675], [9.371, 0.389, 24.071], [1.195, 5.59, 20.837], [7.896, 3.887, 22.68], [6.829, 9.128, 17.28], [6.171, 1.109, 18.684], [4.117, 0.392, 24.069], [5.369, 0.39, 22.484], [7.898, 0.388, 22.683], [2.848, 1.948, 18.906], [5.37, 7.39, 22.482], [4.117, 7.393, 24.066], [4.12, 3.892, 24.071], [10.545, 0.602, 20.38], [2.456, 0.361, 13.663], [4.121, 2.26, 20.458], [1.534, 5.645, 22.963], [5.341, 7.285, 20.318], [4.202, 3.979, 18.644], [6.784, 5.639, 22.968], [7.897, 7.392, 22.681], [5.369, 3.891, 22.486], [10.621, 0.392, 22.483], [8.571, 7.656, 19.69], [10.666, 5.644, 24.436], [5.429, 3.92, 20.354], [3.694, 7.889, 19.417], [7.424, 9.849, 14.821], [2.647, 7.396, 22.675], [2.648, 0.395, 22.678], [1.162, 0.474, 18.554], [6.782, 2.138, 22.969], [5.736, 2.2, 16.899], [1.531, 9.145, 22.964], [9.259, 2.27, 20.903], [5.244, 0.492, 20.35], [10.661, 9.145, 24.439], [1.534, 2.144, 22.966], [2.972, 2.144, 24.495], [5.745, 4.102, 16.506], [0.92, 9.184, 20.705], [8.576, 7.33, 17.253], [4.055, 5.547, 20.53], [5.408, 9.14, 24.437], [9.37, 3.889, 24.067], [5.414, 2.14, 24.443], [5.416, 5.644, 24.442], [8.219, 9.141, 24.502], [2.648, 3.894, 22.68], [1.706, 3.802, 18.909], [10.621, 3.738, 20.317], [10.62, 3.89, 22.481], [2.248, 9.011, 18.625], [3.862, 1.746, 17.27], [2.508, 2.959, 13.655], [1.357, 1.153, 15.859], [0.916, 5.347, 12.53], [7.893, 5.777, 18.573], [8.448, 4.812, 17.04], [0.995, 1.526, 14.079], [9.274, 4.429, 15.332], [6.82, 6.688, 15.195], [7.781, 8.166, 15.659], [6.605, 2.132, 20.891], [2.548, 8.421, 16.756], [2.915, 5.376, 18.862], [8.696, 0.051, 19.628], [8.28, 9.102, 18.379], [4.011, 3.232, 12.736], [1.654, 6.77, 14.739], [9.981, 2.414, 18.681], [0.888, 7.528, 18.72], [9.602, 1.025, 14.928], [4.99, 4.379, 13.782], [8.014, 1.178, 12.666], [5.928, 1.564, 15.042], [7.97, 3.264, 14.693], [7.712, 1.234, 14.527], [9.255, 7.926, 14.492], [6.228, 6.619, 18.551]]}, "run_times": ["melt and quench of 2 cells with the learned potential PET-MAD, 64 runs (171 atoms): 3,088 to 7,959 s each on 4 vCPUs (AMD EPYC, Intel Xeon).", "r²SCAN relaxation, 128 runs (171 atoms): 127 to 1,144 s each on 16 vCPUs (AMD EPYC, Intel Xeon).", "HSE06 single point, 4 runs (171 atoms): 452 to 833 s each on 16 vCPUs (AMD EPYC, Intel Xeon)."]}